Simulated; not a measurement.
{"formula": "Ta2NbRh9", "space_group": "P4/mmm", "property": "electric field gradients and quadrupole couplings", "method": {"name": "r²SCAN", "program": "our DFT code", "known_error": "In our tests on 74 crystals, 83 quadrupole couplings of various elements lay typically 10% from the measured ones, and within 25% four times in five, though small ones can be far off."}, "notes": ["The gradients are for atoms at rest. Vzz is the tensor's principal value of largest size. A coupling is the size of eQVzz/h, for the isotope's tabulated quadrupole moment Q (Stone, IAEA, INDC(NDS)-0833, 2021). A site's number counts its element's sites in the structure's order.", "Spin–orbit coupling is left out, which can move the gradients at and beside Ta. In our tests it moved some heavy elements' by next to nothing, and Bi's in Bi₂Se₃ by over half."], "caution": "Some of these results are doubtful; see the notes after them.", "values": {"sites": {"Ta": {"Vzz_1e21_V_per_m2": -0.32, "asymmetry": 0.0, "isotope": "181Ta", "quadrupole_coupling_size_MHz": 24.2, "highest_NQR_line_MHz": 5.18}, "Nb": {"Vzz_1e21_V_per_m2": 0.32, "asymmetry": 0.0, "Vzz_axis": "along c", "isotope": "93Nb", "quadrupole_coupling_size_MHz": 2.48, "highest_NQR_line_MHz": 0.413}, "Rh1": {"Vzz_1e21_V_per_m2": -3.21, "asymmetry": 0.0}, "Rh2": {"Vzz_1e21_V_per_m2": -3.38, "asymmetry": 0.07}, "Rh3": {"Vzz_1e21_V_per_m2": -3.26, "asymmetry": 0.0}, "Rh4": {"Vzz_1e21_V_per_m2": -3.18, "asymmetry": 0.04}}}, "structure": {"cell": {"a": 3.865, "c": 11.591}, "sites": [["Ta", "2g", 0, 0, 0.3334], ["Nb", "1a", 0, 0, 0], ["Rh", "1c", 0.5, 0.5, 0], ["Rh", "2e", 0, 0.5, 0.5], ["Rh", "2h", 0.5, 0.5, 0.3335], ["Rh", "4i", 0, 0.5, 0.167]], "relaxed_in": "r²SCAN", "starting_structure": "a calculated one from the Alexandria database"}, "ground_state": {"method": "r²SCAN", "program": "our DFT code", "energy_above_hull_meV_per_atom": 2, "magnetic_order": "none"}, "repeats": [{"of": "a calculation of field gradients", "report": ["Electric field gradients at Nb, by VASP in r²SCAN, for the crystal at rest. Vzz is the tensor's principal value of largest size, in 10²¹ V/m², and η its asymmetry. C_Q is the size of eQVzz/h, for ⁹³Nb, which has spin 9/2 and Q = −320 mb. Every atom is held where it was in our DFT code's calculation of the field gradients.", "Nb: Vzz = +0.30 along c and η = 0, so ⁹³Nb has C_Q = 2.30 MHz and its highest NQR line at 0.383 MHz.", "Vzz at other sites: Ta −0.25, Rh1 −3.02, Rh2 −3.13, Rh3 −2.99, Rh4 −2.94.", "Spin–orbit coupling is left out, which can move the gradients at and beside Ta.", "In our tests in r²SCAN, gradients of under 10²¹ V/m² differed between the two codes by 0.09 × 10²¹ or more at one site in ten.", "The number of sites follows from the structure, which the repeat holds, so it isn't checked."]}], "notes_on_the_results": {"notes": ["By Löwdin's projections, Nb's d orbitals hold 4.11 electrons, and dxy + dx²−y² − (dxz + dyz)/2 − dz² is +0.02, with z along the axis of Vzz. These counts move charge from anions to cations, so they compare only between sites with like neighbours, and to about 0.03 electron. A positive imbalance makes Vzz more positive, but uneven p orbitals, which aren't counted, often outweigh it.", "At Ta, Rh1, Rh2, Rh3 and Rh4, a coarser mesh of k-points may change the gradient by up to a quarter, or by 0.04 × 10²¹ V/m² where it is small."]}, "run_times": {"this_property": ["Our DFT code, r²SCAN single point with electric field gradients (12 atoms, 1,152 k-points): 13 s on 16 vCPUs (AMD EPYC).", "Our DFT code, r²SCAN single point with electric field gradients (12 atoms, 486 k-points): 29 s on 4 vCPUs (AMD EPYC).", "Our DFT code, r²SCAN single point (12 atoms, 486 k-points): 34 s on 4 vCPUs (Intel Xeon).", "Together these used 7.7 vCPU-minutes."]}}